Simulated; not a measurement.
{"formula": "C18H26CuN4O4", "space_group": "P-1", "property": "band gap and magnetic moments under pressure", "method": {"name": "r²SCAN+rVV10, from cells of slightly less and more volume with the shape and atoms relaxed, at 0 K", "program": "dft", "known_error": "In our tests of r²SCAN on nine mostly stiff crystals without moments, the gap's dE/d ln V was on average 1.0 eV from the measured one and its dE/dP 7 meV per GPa, though a soft crystal's error per GPa can be many times that, and those tests say nothing of a magnet's slopes."}, "notes": ["Its molecules, chains or layers are only weakly bound to one another, so the modulus, and any slope per GPa, is rough.", "The remaining notes are on the crystal's structure and ground state.", "r²SCAN binds monovalent Cu in oxides too weakly against divalent Cu and the metal, by about 0.1 eV for each Cu atom in our test against measurement. So it makes Cu₂O unstable against CuO and Cu, though the real one is stable.", "Without a U, the gap in r²SCAN+rVV10 of a compound with moments on an open d shell can be several times too narrow.", "r²SCAN+rVV10 can choose the wrong magnetic order, or give one to a crystal that really has none."], "caution": "Some of these results are doubtful; see the notes after them.", "values": {"gap_slope_with_pressure_meV_per_GPa": 3.4, "gap_slope_with_log_volume_eV": -0.04, "least_direct_gap_slope_with_log_volume_eV": 0.54, "log_moment_slope_with_log_volume": null, "hydrostatic_bulk_modulus_GPa": 12.4}, "structure": {"cell": {"a": 7.896, "b": 7.425, "c": 7.912, "alpha": 93.67, "beta": 99.73, "gamma": 92.12}, "sites": [["N", "2i", 0.1714, 0.8474, 0.9085], ["N", "2i", 0.4648, 0.4728, 0.275], ["H", "2i", -0.0255, 0.6195, 0.4092], ["H", "2i", 0.044, 0.6093, 0.9429], ["H", "2i", 0.0522, 0.1703, 0.4832], ["H", "2i", 0.1553, 0.7452, 0.5371], ["H", "2i", 0.2465, 0.4103, 0.8402], ["H", "2i", 0.2293, 0.335, 0.1649], ["H", "2i", 0.2227, 0.4934, 0.3416], ["H", "2i", 0.3116, 0.2806, 0.3752], ["H", "2i", 0.3233, 0.0667, 0.8693], ["H", "2i", 0.3817, 0.2874, 0.6644], ["H", "2i", 0.406, 0.7242, 0.376], ["H", "2i", 0.4511, 0.1073, 0.2307], ["H", "2i", 0.4444, 0.7248, 0.1623], ["Cu", "1a", 0, 0, 0], ["C", "2i", 0.0348, 0.7534, 0.4484], ["C", "2i", 0.0627, 0.8549, 0.2957], ["C", "2i", 0.1557, 0.6659, 0.8993], ["C", "2i", 0.2721, 0.5545, 0.8414], ["C", "2i", 0.2986, 0.3909, 0.2903], ["C", "2i", 0.3126, 0.9207, 0.8603], ["C", "2i", 0.4194, 0.6304, 0.7879], ["C", "2i", 0.4384, 0.8216, 0.8031], ["C", "2i", 0.5153, 0.3314, 0.7132], ["O", "2i", 0.045, 0.1855, 0.8447], ["O", "2i", 0.179, 0.9747, 0.3087]], "relaxed_in": "r²SCAN+rVV10", "starting_structure": "a measured one from the Crystallography Open Database"}, "ground_state": {"method": "r²SCAN+rVV10", "program": "dft", "energy_above_hull_meV_per_atom": 159, "band_gap_eV": 1.81, "magnetic_order": "ferromagnetic", "kind_of_order_is_decided_in_this_method": false}, "notes_on_the_results": {"notes": ["With 2% less and more volume (steps of 0.02 in ln V), and the shape and atoms relaxed, in the same magnetic order, the pressure changes by +0.27 and −0.23 GPa, which is a bulk modulus of 12.4 GPa. Each 1% of volume changes a by 0.11%, b by 0.38% and c by 0.41%, and the angles too.", "The r²SCAN+rVV10 gap changes by +1 meV when squeezed and by −1 meV when stretched, so dE/d ln V is −0.04 eV and dE/dP is 3.4 meV per GPa.", "The least direct gap changes by −11 meV when squeezed and by +11 meV when stretched, so its dE/d ln V is 0.54 eV and its dE/dP is −43.5 meV per GPa.", "The moments are too weak for a slope, at 0.023 μB per atom. From the squeezed cell to the stretched one, the integral of the spin density's size is 0.023, 0.023 and 0.023 μB per atom.", "A slope of under 1 eV in the volume is within the method's error, so even its sign is unsure.", "The remaining notes are on the crystal's structure and ground state.", "Its volume ends 7% smaller than in the measured structure from which it began. The calculation leaves out thermal and zero-point expansion.", "The magnetic order is undecided, since the lowest states are too close to rank with confidence. The spins lie 7.4 Å or more apart and hardly couple, so they would be paramagnetic at all but the lowest temperatures.", "The gap depends on the order: in r²SCAN+rVV10 and on the same k-points, another state, with opposed spins and no net moment, has a gap that is 0.06 eV wider."]}, "run_times": {"this_property": ["r²SCAN+rVV10 relaxation in a fixed cell, 11 runs (53 atoms, 90 k-points, spin-polarised): from 35 s (1 step) to 7.0 min (10 steps) on 16 vCPUs, summing to 32 min.", "r²SCAN+rVV10 single point with band energies, 3 runs (53 atoms, 90 k-points, bands at 48 k-points, spin-polarised): 56 to 98 s each on 16 vCPUs (Intel Xeon), summing to 3.8 min.", "Together these used 9.4 vCPU-hours."]}}